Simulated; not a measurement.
{"film": "amorphous In–Ga oxide (In:Ga = 1:5)", "defect": "one H in an oxygen vacancy", "method": "Plane-wave PAW DFT in VASP 6.6.1, with the potentials In_d, Ga_d_GW, Zn, O and H, at 450 eV, in a periodic amorphous cell of about 72 metal atoms, made self-consistent at the one k-point (¼, ¼, ¼). Each run begins with a rough one in PBEsol, which in a charged cell gives a BRMIX warning, as it starts from neutral atoms. Every run is a single point at a structure that r²SCAN relaxed in our DFT code, in a cell that a learned potential had quenched. A defect's structure is a minimum from a search about one site. It needn't be the lowest there, nor its charge the stable one. The cell has one defect for about 100 O, and a uniform background cancels any charge. Its O are matched to the perfect film's by the least movement, which also names any vacant site, and a distance from the defect is from the nearest of that site and its H. r²SCAN and LAK are meta-GGAs, and HSE06 is a screened hybrid. A shift is a core electron's binding energy, as XPS sees it, less its element's mean in the perfect cell. An initial-state shift has no hole, and is that of the depth of r²SCAN's 1s level, for the metals too. A shift with the hole comes from the cost in total energy of taking an electron from one atom's O 1s, In 3d, Ga 2p or Zn 2p shell and out of the cell, while the valence electrons relax, without spin, and the atoms and the other core electrons are held. That cost less the 1s level's depth is set against its mean over eight O, or two atoms of that metal, drawn at random from the perfect cell, and the difference is added to the initial-state shift. A defect's cell is aligned with the perfect one on the levels of the half of the atoms that lie furthest from the defect. The atoms described are any hydroxyl's O, the nearest metal to any H on metal and, where electrons are trapped, the nearby metal or pair of metals whose spheres gain most s electrons in r²SCAN. Beside an H, those must also match the metals that hold the electrons in our DFT code. If that leaves no O or no metal, the most changed one is added, which is that within 4 Å whose 1s level the defect moves most, up or down. In, Ga and Zn count as bonded to O within 2.65, 2.35 and 2.5 Å, and to H within 2.45, 2.2 and 2.25, and H to O within 1.3.", "film's_making": "The film is modelled by 8 cubic, periodic and stoichiometric cells of 180 atoms, with no surface and no hydrogen of their own. A learned potential cooled each from a melt, at 10 K/ps from 1,900 to 700 K, at no pressure. r²SCAN relaxed the cells to zero pressure, though a cube keeps a shear stress of about 1 GPa, and aged them: it put a vacancy (neutral, and +2) or a proton at each O, or a hydride beside each metal atom, relaxed, undid that and relaxed again, and kept any form that was over 0.04 eV lower with no O–O or metal–metal bond. A wider search can still find lower ones. A sputtered or ALD film isn't made so, and its structure may differ.", "known_errors": "An initial-state shift can have the wrong sign beside a defect: in our first 450 or so defects, r²SCAN's hole added 0.4 to 1.0 eV at a hydroxyl, and took 0.3 to 1.0 eV from a metal with trapped electrons, 0.2 ± 0.1 from a hydride's metal and 0.1 ± 0.2 from an O beside a vacancy. Beside a charged defect that was alone, with no free carriers, the shifts would be roughly 0.2 eV higher for each positive charge and lower for each negative one, which can be 100% of them, and that isn't added. The few drawn atoms leave the zero of the shifts with a hole unsure by about 0.04 eV, or 8% of a shift of 0.5 eV. In five defects' cells, a cutoff of 600 eV or four k-points moved r²SCAN's shifts by at most 0.01 eV, or 2% of their mean size. Between gases, such shifts were within about 5% of those of PySCF with all electrons, though each metal had only two or three gases. No larger cell was tried, and no second code has repeated a film.", "lab_check": "Against hydroxyls' measured O 1s shifts in eight crystalline hydroxides and oxyhydroxides, r²SCAN's were 14% (0.16 eV) off on average, mostly too small, which passes our bar of 25%. LAK's and HSE06's were 12% off. In amorphous InGaZnO₄, ZnGa₂O₄ and ZnAl₂O₄, seven separations of O 1s from a metal's line, less the same in that metal's own oxide, were 92% (0.23 eV) off in r²SCAN, which misses that bar, though the sources themselves scatter by 0.1 to 0.3 eV. The shifts of metal–metal bonds in GaSe and InSe had the right sign and were 33% too small, but are too few for a test. No shift at a vacancy or a hydride was checked.", "series": "XPS shifts: single H atoms in oxygen vacancies in amorphous In–Ga oxide (In:Ga = 1:5)", "cell": {"name": "cell 1, site 81", "atoms_with_no_defect": "In12 Ga60 O108", "side_Å": 12.97, "film's_density_g/cm³": 5.5}, "charge": "−1", "hydrogen_is": "H on metal", "metals_about_the_vacant_site_in_the_perfect_film": "InGa3", "atoms_within_4_Å_of_the_defect_or_described_below,_by_their_numbers_in_this_cell,_xyz_in_Å": "the vacant site: -1.37 -0.10 -0.71; H 179: 0.00 0.00 0.00; Ga 45: -2.78 -0.64 -0.91; Ga 23: -0.73 1.22 0.86; Ga 60: -1.19 1.19 -2.32; In 6: 0.31 -1.60 -1.29; O 161: -1.73 -2.24 -1.09; O 104: -0.66 0.11 2.41; O 78: 0.39 0.19 -2.51; O 177: -0.70 2.36 -0.79; O 90: 2.27 -0.59 1.24; O 133: -2.53 1.73 1.02; O 166: 0.65 -2.69 0.45; O 101: -3.45 -1.09 1.13; O 144: 0.65 2.38 1.69; Ga 62: 1.99 1.08 1.99; O 153: 2.63 1.62 -0.09; O 118: -4.02 -0.81 -2.40; Ga 18: 1.59 -2.12 1.90; O 175: -2.25 0.49 -3.80; In 9: 3.27 -0.27 -0.64; O 145: 2.32 -1.67 -1.85; Ga 54: -1.92 -1.25 2.65; In 7: -2.83 3.08 -0.53; In 8: 1.32 3.19 -0.62; Ga 69: -4.03 0.67 1.67; O 171: -3.35 2.59 -2.54; Ga 63: -4.09 0.94 -3.23; Ga 43: -1.74 -3.53 -2.43; O 155: -0.85 2.77 -3.41", "about_this_form": ["Its H is bonded as at charge +1, and metals nearby trap the two further electrons. Except in Ga-rich films with no In, such forms nearly always lie over their site's form at +1 in HSE06, even with the Fermi level at the conduction edge."], "atoms": [{"line": "O 1s of atom 101", "is": "the most changed O within 4 Å", "neighbours_(and_how_many_O_each_metal_has)": "Ga at 1.93 Å (6 O), Ga at 1.99 Å (5 O), Ga at 2.16 Å (5 O), Ga at 2.20 Å (3 O)", "from_the_defect_Å": 2.96, "in_the_perfect_film": "Ga at 1.88 Å (4 O), Ga at 1.98 Å (6 O), Ga at 2.00 Å (5 O), Ga at 2.30 Å (5 O)", "moved_from_there_Å": 0.11, "initial-state_shift_in_r²SCAN_eV": 0.23, "of_which_the_change_from_the_perfect_film_eV": -0.43, "shift_with_the_hole_eV": {"r²SCAN": -0.25, "LAK": -0.23, "HSE06": -0.26}}, {"line": "Ga 2p of atom 23", "is": "the nearest metal to an H on metal", "neighbours": "O at 1.88, 1.90, 1.98 and 2.01 Å; H at 1.67 Å; nearest metal Ga at 2.95 Å", "from_the_defect_Å": 1.67, "in_the_perfect_film": "O at 1.85, 1.85, 1.94, 2.06 and 2.07 Å; nearest metal Ga at 3.07 Å", "moved_from_there_Å": 0.22, "initial-state_shift_in_r²SCAN_eV": -0.07, "of_which_the_change_from_the_perfect_film_eV": -0.2, "shift_with_the_hole_eV": {"r²SCAN": -0.38, "LAK": -0.37, "HSE06": -0.39}}, {"line": "Ga 2p of atom 45", "is": "a metal with a share of the trapped electrons", "neighbours": "O at 1.92, 1.95 and 2.20 Å; nearest metal Ga at 2.81 Å", "from_the_defect_Å": 1.52, "in_the_perfect_film": "O at 1.86, 1.86, 1.88 and 1.91 Å; nearest metal In at 3.24 Å", "moved_from_there_Å": 0.65, "s_electrons_gained_in_r²SCAN": 0.2, "initial-state_shift_in_r²SCAN_eV": 0.11, "of_which_the_change_from_the_perfect_film_eV": -0.38, "shift_with_the_hole_eV": {"r²SCAN": -0.45, "LAK": -0.41, "HSE06": -0.46}}, {"line": "Ga 2p of atom 60", "is": "a metal with a share of the trapped electrons", "neighbours": "O at 1.88, 1.94, 1.95 and 1.99 Å; nearest metal Ga at 2.81 Å", "from_the_defect_Å": 2.07, "in_the_perfect_film": "O at 1.87, 1.92, 1.92, 1.95 and 2.07 Å; nearest metal Ga at 3.07 Å", "moved_from_there_Å": 0.19, "s_electrons_gained_in_r²SCAN": 0.05, "initial-state_shift_in_r²SCAN_eV": 0.13, "of_which_the_change_from_the_perfect_film_eV": -0.01, "shift_with_the_hole_eV": {"r²SCAN": -0.39, "LAK": -0.4, "HSE06": -0.41}}], "other_atoms_within_4_Å": {"columns": "the atom (and its neighbours), its distance from the defect in Å, its initial-state shift in r²SCAN, and the change in that from the perfect film, in eV", "rows": ["In 6 (5 O and 1 H, was 6 O) 2.08 -0.07 -0.27", "O 161 (InGa2, was In2Ga2) 2.20 0.11 -0.20", "O 104 (InGa2) 2.50 -0.29 -0.26", "O 78 (InGa2) 2.53 0.22 -0.01", "O 177 (In2Ga2) 2.55 0.24 -0.16", "O 90 (InGa2) 2.65 -0.09 -0.07", "O 133 (InGa2) 2.77 -0.19 -0.12", "O 166 (In2Ga) 2.81 -0.32 0.02", "O 144 (In2Ga2) 2.99 0.30 0.12", "Ga 62 (5 O) 3.01 -0.42 0.00", "O 153 (In2Ga2) 3.09 -0.33 0.11", "O 118 (Ga3) 3.22 0.00 -0.34", "Ga 18 (4 O) 3.26 -0.09 -0.14", "O 175 (Ga3) 3.26 -0.14 -0.25", "In 9 (5 O) 3.35 -0.22 0.05", "O 145 (In2Ga) 3.40 -0.10 0.20", "Ga 54 (5 O) 3.51 0.01 -0.12", "In 7 (5 O) 3.51 0.37 -0.05", "In 8 (6 O) 3.51 0.03 0.08", "Ga 69 (6 O) 3.66 -0.51 -0.12", "O 171 (InGa2) 3.80 0.46 -0.16", "Ga 63 (5 O) 3.85 0.03 -0.18", "Ga 43 (4 O) 3.86 -0.23 -0.07", "O 155 (Ga3) 3.97 -0.10 -0.07"]}, "initial-state_shifts_in_r²SCAN_of_the_cell's_107_O": {"mean_change_from_the_perfect_film_of_the_15_within_4_Å_eV": -0.11, "greatest_eV": {"here": 0.81, "at_the_same_sites_in_the_perfect_film": 0.76}, "number_over_+0.8_eV": {"here": 1, "at_the_same_sites_in_the_perfect_film": 0}}, "rough_addition_to_the_shifts_beside_the_defect_if_it_were_alone,_with_no_background_or_free_carriers,_as_a_point_charge_in_the_film's_calculated_static_permittivity_eV": -0.22, "mean_seconds_for_one_hole_on_16_vCPUs,_with_the_last_two_starting_from_r²SCAN's_orbitals": {"the start in PBEsol": 242, "r²SCAN": 355, "LAK": 401, "HSE06": 2628}, "run_times": ["r²SCAN ground state, with core levels and field gradients, in VASP, 2 runs (180 atoms): 590 to 1,017 s each on 16 vCPUs (AMD EPYC, Intel Xeon).", "single points with a core hole in r²SCAN, then LAK, then HSE06, in VASP, 4 runs (180 atoms): 3,034 to 4,283 s each on 16 vCPUs (AMD EPYC).", "LAK ground state, with core levels and field gradients, in VASP (180 atoms): 867 s on 16 vCPUs (AMD EPYC).", "HSE06 ground state, with core levels and field gradients, in VASP (180 atoms): 2,940 s on 16 vCPUs (AMD EPYC)."]}